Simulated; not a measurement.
{"formula": "Ca3Ga3NbSi2O14", "space_group": "P321", "property": "infrared spectrum", "method": {"name": "r²SCAN, from the harmonic vibrations at Γ and the Born charges", "program": "dft", "known_error": "In our tests of r²SCAN on 200 measured infrared and Raman lines of 41 crystals, half of the frequencies were within 1.6% and nine in ten within 7%, soft ones worst, but no intensity was compared with a measurement."}, "notes": ["By symmetry, the optical modes are 10A1, seen in Raman spectra alone; 12A2, seen in infrared spectra alone; and 22E, seen in both Raman and infrared spectra.", "Only a few kinds of bond are examined in naming a mode's motion, so it may also stretch others.", "The lines are at their harmonic, transverse frequencies. Stability away from Γ wasn't calculated. Intensities are areas, averaged over directions and for a mole of the formula as it's written. A relative one has the largest as 100, and is null where symmetry forbids the line. Brackets give the direction of the field that is absorbed. Only the main shares of the kinetic energy are given.", "The remaining notes are on the crystal's structure and ground state.", "In a wide-gap oxide of Ti, V, Nb, Ta, Mo or W, the gap in r²SCAN is typically 0 to 15% below the measured edge of absorption, by our tests."], "values": {"infrared_active_lines": 34, "strongest_line_cm-1": 594, "its_intensity_km_per_mol": 2822, "total_intensity_km_per_mol": 17580, "highest_polar_longitudinal_frequency_cm-1": 1037, "lines": [{"frequency_cm-1": 49, "symmetry": "A2 (∥ c)", "relative_intensity": 10, "raman_active": false, "kinetic_energy": "O 76%, Ca 18%", "motion": "turns SiO₄ groups"}, {"frequency_cm-1": 73, "symmetry": "E (⊥ c)", "relative_intensity": 23, "raman_active": true, "kinetic_energy": "Ca 75%, O 20%"}, {"frequency_cm-1": 110, "symmetry": "A2 (∥ c)", "relative_intensity": 5, "raman_active": false, "kinetic_energy": "O 57%, Ga 18%"}, {"frequency_cm-1": 113, "symmetry": "E (⊥ c)", "relative_intensity": 0, "raman_active": true, "kinetic_energy": "Ga 57%, O 24%"}, {"frequency_cm-1": 138, "symmetry": "A2 (∥ c)", "relative_intensity": 12, "raman_active": false, "kinetic_energy": "O 38%, Ca 38%, Ga 23%"}, {"frequency_cm-1": 148, "symmetry": "E (⊥ c)", "relative_intensity": 9, "raman_active": true, "kinetic_energy": "Ca 35%, O 33%, Ga 24%"}, {"frequency_cm-1": 156, "symmetry": "A1", "relative_intensity": null, "raman_active": true, "kinetic_energy": "Ga 42%, Ca 29%, O 24%"}, {"frequency_cm-1": 158, "symmetry": "E (⊥ c)", "relative_intensity": 2, "raman_active": true, "kinetic_energy": "O 49%, Si 17%"}, {"frequency_cm-1": 170, "symmetry": "A2 (∥ c)", "relative_intensity": 4, "raman_active": false, "kinetic_energy": "Ca 47%, Nb 24%, Ga 15%"}, {"frequency_cm-1": 177, "symmetry": "E (⊥ c)", "relative_intensity": 0, "raman_active": true, "kinetic_energy": "O 59%, Nb 17%"}, {"frequency_cm-1": 200, "symmetry": "A1", "relative_intensity": null, "raman_active": true, "kinetic_energy": "O 71%, Si 18%"}, {"frequency_cm-1": 208, "symmetry": "E (⊥ c)", "relative_intensity": 6, "raman_active": true, "kinetic_energy": "Ga 41%, O 31%, Ca 23%"}, {"frequency_cm-1": 230, "symmetry": "E (⊥ c)", "relative_intensity": 43, "raman_active": true, "kinetic_energy": "Ca 59%, O 34%"}, {"frequency_cm-1": 232, "symmetry": "E (⊥ c)", "relative_intensity": 2, "raman_active": true, "kinetic_energy": "O 39%, Ca 30%, Ga 30%"}, {"frequency_cm-1": 239, "symmetry": "A1", "relative_intensity": null, "raman_active": true, "kinetic_energy": "Ca 48%, O 40%"}, {"frequency_cm-1": 249, "symmetry": "A2 (∥ c)", "relative_intensity": 5, "raman_active": false, "kinetic_energy": "Ga 52%, Ca 21%, O 17%"}, {"frequency_cm-1": 270, "symmetry": "A1", "relative_intensity": null, "raman_active": true, "kinetic_energy": "O 68%, Ca 16%, Si 15%"}, {"frequency_cm-1": 275, "symmetry": "E (⊥ c)", "relative_intensity": 9, "raman_active": true, "kinetic_energy": "O 75%, Ga 21%"}, {"frequency_cm-1": 304, "symmetry": "E (⊥ c)", "relative_intensity": 2, "raman_active": true, "kinetic_energy": "O 59%, Ca 24%"}, {"frequency_cm-1": 311, "symmetry": "A2 (∥ c)", "relative_intensity": 2, "raman_active": false, "kinetic_energy": "O 38%, Ca 20%, Ga 16%"}, {"frequency_cm-1": 312, "symmetry": "E (⊥ c)", "relative_intensity": 0, "raman_active": true, "kinetic_energy": "O 80%"}, {"frequency_cm-1": 332, "symmetry": "A2 (∥ c)", "relative_intensity": 32, "raman_active": false, "kinetic_energy": "O 30%, Ca 28%, Nb 28%"}, {"frequency_cm-1": 334, "symmetry": "E (⊥ c)", "relative_intensity": 7, "raman_active": true, "kinetic_energy": "O 81%"}, {"frequency_cm-1": 366, "symmetry": "A1", "relative_intensity": null, "raman_active": true, "kinetic_energy": "O 65%, Ga 29%"}, {"frequency_cm-1": 446, "symmetry": "E (⊥ c)", "relative_intensity": 63, "raman_active": true, "kinetic_energy": "O 78%", "motion": "bends SiO₄ groups"}, {"frequency_cm-1": 460, "symmetry": "E (⊥ c)", "relative_intensity": 1, "raman_active": true, "kinetic_energy": "O 86%", "motion": "bends SiO₄ groups"}, {"frequency_cm-1": 482, "symmetry": "E (⊥ c)", "relative_intensity": 4, "raman_active": true, "kinetic_energy": "O 87%"}, {"frequency_cm-1": 520, "symmetry": "A2 (∥ c)", "relative_intensity": 20, "raman_active": false, "kinetic_energy": "O 84%"}, {"frequency_cm-1": 539, "symmetry": "E (⊥ c)", "relative_intensity": 57, "raman_active": true, "kinetic_energy": "O 78%"}, {"frequency_cm-1": 567, "symmetry": "E (⊥ c)", "relative_intensity": 3, "raman_active": true, "kinetic_energy": "O 68%, Si 21%", "motion": "bends SiO₄ groups"}, {"frequency_cm-1": 580, "symmetry": "A1", "relative_intensity": null, "raman_active": true, "kinetic_energy": "O 98%"}, {"frequency_cm-1": 594, "symmetry": "A2 (∥ c)", "relative_intensity": 100, "raman_active": false, "kinetic_energy": "O 80%, Ga 17%", "motion": "stretches Ga–O"}, {"frequency_cm-1": 613, "symmetry": "E (⊥ c)", "relative_intensity": 0, "raman_active": true, "kinetic_energy": "O 79%"}, {"frequency_cm-1": 622, "symmetry": "A1", "relative_intensity": null, "raman_active": true, "kinetic_energy": "O 82%, Si 15%", "motion": "bends SiO₄ groups"}, {"frequency_cm-1": 627, "symmetry": "A2 (∥ c)", "relative_intensity": 0, "raman_active": false, "kinetic_energy": "O 84%", "motion": "bends SiO₄ groups"}, {"frequency_cm-1": 636, "symmetry": "E (⊥ c)", "relative_intensity": 46, "raman_active": true, "kinetic_energy": "O 88%", "motion": "stretches Ga–O"}, {"frequency_cm-1": 688, "symmetry": "E (⊥ c)", "relative_intensity": 3, "raman_active": true, "kinetic_energy": "O 92%", "motion": "stretches Ga–O"}, {"frequency_cm-1": 780, "symmetry": "A1", "relative_intensity": null, "raman_active": true, "kinetic_energy": "O 98%", "motion": "stretches Ga–O"}, {"frequency_cm-1": 871, "symmetry": "E (⊥ c)", "relative_intensity": 79, "raman_active": true, "kinetic_energy": "O 64%, Si 36%", "motion": "stretches Si–O antisymmetrically"}, {"frequency_cm-1": 883, "symmetry": "A2 (∥ c)", "relative_intensity": 4, "raman_active": false, "kinetic_energy": "O 97%", "motion": "stretches Si–O symmetrically"}, {"frequency_cm-1": 885, "symmetry": "A1", "relative_intensity": null, "raman_active": true, "kinetic_energy": "O 98%", "motion": "stretches Si–O symmetrically"}, {"frequency_cm-1": 927, "symmetry": "E (⊥ c)", "relative_intensity": 28, "raman_active": true, "kinetic_energy": "O 66%, Si 34%", "motion": "stretches Si–O antisymmetrically"}, {"frequency_cm-1": 995, "symmetry": "A2 (∥ c)", "relative_intensity": 40, "raman_active": false, "kinetic_energy": "O 56%, Si 44%", "motion": "stretches Si–O antisymmetrically"}, {"frequency_cm-1": 997, "symmetry": "A1", "relative_intensity": null, "raman_active": true, "kinetic_energy": "O 57%, Si 43%", "motion": "stretches Si–O antisymmetrically"}]}, "structure": {"cell": {"a": 8.097, "c": 4.98}, "sites": [["Ca", "3e", 0.4236, 0, 0], ["Ga", "3f", 0.7455, 0, 0.5], ["Nb", "1a", 0, 0, 0], ["Si", "2d", "1/3", "2/3", 0.4488], ["O", "2d", "1/3", "2/3", 0.7695], ["O", "6g", 0.0833, 0.225, 0.763], ["O", "6g", 0.1553, 0.6792, 0.3097]], "relaxed_in": "r²SCAN", "starting_structure": "a calculated one from the Materials Project"}, "ground_state": {"method": "r²SCAN", "program": "dft", "energy_above_hull_meV_per_atom": 10, "magnetic_order": "none"}, "notes_on_the_results": {"notes": ["The Born charges, as means over directions and each element's atoms, are 2.49 for Ca, 3.00 for Ga, 5.82 for Nb, 3.12 for Si and −2.04 for O. A line's dipole needn't follow from the mean Born charges, since their principal values run from 5.03 to 7.41 for Nb and from −3.43 to −1.33 for O."]}, "run_times": {"this_property": ["r²SCAN DFPT Γ-point phonons, permittivity and Born charges with their ground state (23 atoms, 36 k-points, further k-points of its own for the field's response): 6.0 min on 4 vCPUs (Intel Xeon Platinum 8488C)."]}}